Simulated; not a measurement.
{"property": "hyperfine couplings of a paramagnetic defect, as ESR and ENDOR would see them", "host": "rock-salt MgO", "formula": "MgO", "defect": "Mn on a site of Mg", "symbol": "Mn_Mg", "charge": 2, "spin_S": "3/2", "method": "Every coupling is calculated by DFT, and not measured, in the plane-wave PAW program VASP 6.6.1 (a patched build), with the tensors as in Szász, Hornos, Marsman and Gali (Phys. Rev. B 88, 075202). Each is under its method's name: the screened hybrid HSE06; DD-PBE0, an unscreened hybrid with a share of 1/ε∞ = 0.333 of exact exchange (with ε∞ from r²SCAN in our DFT code); the meta-GGA r²SCAN; or the GGA PBEsol. With less exact exchange a trapped carrier tends to spread further. The cell has 160 sites, on r²SCAN's lattice from our DFT code, with the Γ point alone, a cutoff of 405 eV and the PAW files Mg_pv, Mn_pv and O. The starting structure and the spin came from an earlier search over sites, shapes and spins, in r²SCAN and HSE06 in our DFT code. HSE06 relaxed it at that spin, aiming at forces under 0.05 eV/Å. Each method was then made self-consistent at that one structure and spin, from HSE06's orbitals. The contact term includes VASP's perturbative term for the core's polarisation at Mn and O, which VASP finds with a GGA's potential in every method. It leaves out the frozen core's polarisation at Mg. No zero-field splitting is given, since this method can't give one for spins on heavier atoms or on separate anions. The calculation is scalar-relativistic, with no spin–orbit coupling, and so has no g shift and no orbital term. It has no vibrations either. Nuclear spins, moments and abundances are from EasySpin's table, after Stone (IAEA INDC(NDS)-0658 and 0650).", "lab_check": "For transition-metal guests' own nuclei, the method missed its check against 28 measured couplings: HSE06's median error in a coupling's size was 39%, with 8 within 30%. DD-PBE0's was 39%, r²SCAN's 51% and PBEsol's 48%. Even the 16 d³ and d⁵ ions of V to Fe, which have little orbital moment, were all too small in size in HSE06, by 30 to 57%. The 5 d⁷ and d⁸ ions of Co, Ni and Cu, whose orbital term is left out, were all too large, by 15 to 216%. For nuclei other than transition-metal guests' own, the method passed its check against 73 measured couplings of 45 centres: HSE06's median error in a coupling's size was 7%, with 65 within 30%. DD-PBE0's was 7%, r²SCAN's 10% and PBEsol's 19%. HSE06's median error in 16 measured quadrupole couplings' sizes was 8%, and 58 of 71 centres had the point group of their source's model. Signs weren't checked, and many of the measured values were read from abstracts or from others' tables. Another 8 measured centres have no finished calculation.", "known_error": "In tests in HSE06 on a few centres, the largest coupling of the atom with the most spin changed by up to 7% in a cell twice as large (5 centres, in SiC, AlN, Si₃N₄ and HfO₂), by up to 3% with a higher cutoff and finer grids (9 centres), and by under 1% when relaxed further (10). In the first two of those tests, weaker couplings changed by up to 11% and 6%. All of those were at the Γ point. For five more centres in smaller cells of InGaZnO₄, In₂O₃ and ZnO, three of them at a mean-value point, the higher cutoff and finer grids changed none by over 4%. In narrower gaps the spin reaches further, and the errors are larger: for Se⁺ in Si, in PBEsol, 512 sites on a mesh changed the nearest Si's coupling by about 20%, and a weaker one by over a factor of two. Each PAW file was tested on a few small radicals or free ions, against all-electron X2C in PySCF in the same functional, with the coupling's operator by our own code. Each isotope below has VASP's error in a for the worst test with s-like spin, and for the worst with pure p or d spin, whose a comes from polarisation alone, where there was such a test. Those errors are percentages of the all-electron HSE06 value, and a positive one lies on the side away from zero. With p or d spin, much of r²SCAN's and PBEsol's difference from HSE06 in a is this error in the core's treatment, so b and the atoms' spins compare the functionals more fairly. The field gradients weren't tested in that way. Quadrupole couplings of B, Zn, Ga, Ge and In may be somewhat off. Searching 47 defects again, with three times the random moves, found a state that was over 0.1 eV lower at 5 of their 154 stable charges (3%), all in oxides.", "definitions": "Couplings are for H = S·A·I, with the state's whole spin S, and include the sign of the isotope's magnetic moment. The isotropic part a is the contact term. The axial part b is half of the dipolar principal value of largest size, so an axial tensor has a + 2b along its axis and a − b across it. At g = 2, 28.0 MHz splits a line by 1 mT. Vzz is the electric field gradient's principal value of largest size, and η is |Vxx − Vyy|/|Vzz|. In the methods other than HSE06, b and Vzz are from the principal values whose axes lie nearest to HSE06's. An atom's spin is the net spin, in electrons, of all the space that is nearer to it than to any other atom, so a vacancy's is shared among its neighbours. The parts by angular momentum are those within its PAW sphere, which misses much of a diffuse orbital and can take in some of a neighbour's. Places are in Å from the defect's middle. They and the axes are in the Cartesian frame of the primitive cell below. A small v is a vacancy.", "notes": ["Spin lies in the d shell of Mn. Except in high-spin d⁵ and octahedral d³, the missing orbital term can change its couplings by up to a factor of three, or even their sign."], "structure_in_HSE06": {"in_words": "One Mn lies on a 6-fold site of Mg, with 6 O at 1.93 Å.", "atoms_as_element_x_y_z_spin": ["Mn 0.00 0.00 0.00 3.00", "O 0.00 0.00 -1.93 0.00", "O 1.93 0.00 0.00 0.00", "O 0.00 1.93 0.00 0.00", "O -1.93 0.00 0.00 0.00", "O 0.00 -1.93 0.00 0.00", "O 0.00 0.00 1.93 0.00"]}, "spin_on_all_atoms_by_element": {"HSE06": {"Mg": 0.02, "Mn": 3.0, "O": -0.02}, "DD-PBE0": {"Mg": 0.01, "Mn": 3.07, "O": -0.08}, "r²SCAN": {"Mg": 0.02, "Mn": 2.86, "O": 0.11}, "PBEsol": {"Mg": 0.03, "Mn": 2.74, "O": 0.23}}, "isotopes": {"⁵⁵Mn": {"I": "5/2", "γ/2π_MHz/T": 10.529, "Q_barn": 0.33, "natural_abundance_percent": 100.0, "tests_on_radicals": {"with pure d spin": {"all_electron_a_in_HSE06_MHz": -291, "VASP's_error_percent": {"HSE06": -9, "r²SCAN": 13, "PBEsol": 0}}}}, "¹⁷O": {"I": "5/2", "γ/2π_MHz/T": -5.774, "Q_barn": -0.0256, "natural_abundance_percent": 0.038, "tests_on_radicals": {"with s-like spin": {"all_electron_a_in_HSE06_MHz": -275, "VASP's_error_percent": {"HSE06": 3, "r²SCAN": 15, "PBEsol": 6}}, "with pure p spin": {"all_electron_a_in_HSE06_MHz": -58.8, "VASP's_error_percent": {"HSE06": 5, "r²SCAN": 69, "PBEsol": 19}}, "VASP's_error_in_b_in_HSE06_percent": 2}}, "²⁵Mg": {"I": "5/2", "γ/2π_MHz/T": -2.608, "Q_barn": 0.199, "natural_abundance_percent": 10.0, "tests_on_radicals": {"with s-like spin": {"all_electron_a_in_HSE06_MHz": -177, "VASP's_error_percent": {"HSE06": 0, "r²SCAN": -6, "PBEsol": 0}}, "VASP's_error_in_b_in_HSE06_percent": 1}}}, "about_the_shells": "No symmetry was imposed on the runs. The approximate point group has those of the crystal's operations that keep the nearby atoms within 0.07 Å (0.2 Å in a flexible network, if its bonds match), and the main spins and their couplings within 15%, in HSE06 or on a mesh if one was run. Spins and tensors are averaged over it, since the supercell and its k-point often have less symmetry than the defect. Where they split like nuclei by more than that, the group found is too low. A shell is the nuclei of one element that lie about as far from the defect's middle and whose principal values match within about 5% of the largest, by symmetry or by chance. Its values are their mean, and its place, neighbours and axis are those of one of them. Only the defect's own atoms, those with the most spin and the most strongly coupled are given, and none that lies nearly as close to the defect's image in the next cell. The values are for one frozen structure, whose spin can be gathered on fewer atoms than ESR finds. A real centre that hops or tunnels between like distortions shows their average, and one on another of the host's sites may differ.", "approximate_point_group": "Oh", "shells": [{"nucleus": "⁵⁵Mn", "count": 1, "role": "the defect's own and the one with the most spin in HSE06", "place_Å": "0.00 0.00 0.00", "neighbours": "6 O at 1.93 Å", "spin_on_each_atom": {"HSE06": 3.004, "DD-PBE0": 3.068, "r²SCAN": 2.863, "PBEsol": 2.736}, "spin_in_its_sphere_in_HSE06": {"s": 0.017, "p": 0.032, "d": 2.962}, "isotropic_a_MHz": {"HSE06": -122, "DD-PBE0": -125, "r²SCAN": -106, "PBEsol": -119}, "core's_part_of_a_in_HSE06_MHz": -258, "axial_b_MHz": {"HSE06": 0.0, "DD-PBE0": 0.0, "r²SCAN": 0.0, "PBEsol": 0.0}, "principal_values_in_HSE06_MHz": [-122, -122, -122], "quadrupole_coupling_eQVzz/h_MHz": {"HSE06": 0.0, "DD-PBE0": 0.0, "r²SCAN": 0.0, "PBEsol": 0.0}}, {"nucleus": "¹⁷O", "count": 6, "place_Å": "1.93 0.00 0.00", "from_the_nearest_atom_with_the_most_spin_Å": 1.93, "neighbours": "1 Mn at 1.93 Å and 5 Mg at 2.13 to 2.34 Å", "spin_on_each_atom": {"HSE06": -0.003, "DD-PBE0": -0.013, "r²SCAN": 0.018, "PBEsol": 0.035}, "spin_in_its_sphere_in_HSE06": {"p": -0.011}, "isotropic_a_MHz": {"HSE06": -0.52, "DD-PBE0": -0.26, "r²SCAN": -1.89, "PBEsol": -0.48}, "core's_part_of_a_in_HSE06_MHz": -0.48, "axial_b_MHz": {"HSE06": 3.59, "DD-PBE0": 3.84, "r²SCAN": 2.94, "PBEsol": 2.94}, "principal_values_in_HSE06_MHz": [6.66, -4.11, -4.11], "axis_of_b_in_HSE06": "1.00 0.00 0.00", "quadrupole_coupling_eQVzz/h_MHz": {"HSE06": -4.53, "DD-PBE0": -4.63, "r²SCAN": -4.33, "PBEsol": -4.0}, "η_in_HSE06": 0.0}, {"nucleus": "²⁵Mg", "count": 12, "place_Å": "2.12 0.00 -2.12", "from_the_nearest_atom_with_the_most_spin_Å": 3.0, "neighbours": "6 O at 2.06 to 2.13 Å", "spin_on_each_atom": {"HSE06": 0.002, "DD-PBE0": 0.002, "r²SCAN": 0.002, "PBEsol": 0.003}, "spin_in_its_sphere_in_HSE06": {"s": 0.001}, "isotropic_a_MHz": {"HSE06": -0.54, "DD-PBE0": -0.5, "r²SCAN": -0.57, "PBEsol": -0.72}, "axial_b_MHz": {"HSE06": -0.2, "DD-PBE0": -0.2, "r²SCAN": -0.2, "PBEsol": -0.21}, "principal_values_in_HSE06_MHz": [-0.94, -0.34, -0.33], "axis_of_b_in_HSE06": "0.71 0.00 -0.71", "quadrupole_coupling_eQVzz/h_MHz": {"HSE06": -2.03, "DD-PBE0": -2.03, "r²SCAN": -2.03, "PBEsol": -1.93}, "η_in_HSE06": 0.72}, {"nucleus": "¹⁷O", "count": 8, "place_Å": "2.09 -2.09 2.09", "from_the_nearest_atom_with_the_most_spin_Å": 3.62, "neighbours": "6 Mg at 2.09 to 2.12 Å", "spin_on_each_atom": {"HSE06": 0.001, "DD-PBE0": 0.001, "r²SCAN": 0.002, "PBEsol": 0.003}, "spin_in_its_sphere_in_HSE06": {"p": 0.001}, "isotropic_a_MHz": {"HSE06": -0.32, "DD-PBE0": -0.28, "r²SCAN": -0.4, "PBEsol": -0.49}, "core's_part_of_a_in_HSE06_MHz": 0.05, "axial_b_MHz": {"HSE06": -0.25, "DD-PBE0": -0.24, "r²SCAN": -0.25, "PBEsol": -0.29}, "principal_values_in_HSE06_MHz": [-0.81, -0.07, -0.07], "axis_of_b_in_HSE06": "-0.58 0.58 -0.58", "quadrupole_coupling_eQVzz/h_MHz": {"HSE06": -0.02, "DD-PBE0": -0.03, "r²SCAN": -0.03, "PBEsol": -0.03}}], "agreement_between_methods": {"about": "Each is against HSE06. The overlap is 1 − Σ|s − s′|/Σ(|s| + |s′|) over all atoms, and is 1 where their spins are the same. The counts and the mean are over the shells above that have a principal value of 5 MHz or more in HSE06, and the mean is of the changes' sizes, in the principal value whose axis lies nearest to that of HSE06's largest.", "DD-PBE0": {"overlap_of_the_atoms'_spins": 0.98, "shells_with_the_same_sign_of_a": "2 of 2", "same_strongest_shell": true, "mean_change_in_the_largest_principal_value_percent": 7}, "r²SCAN": {"overlap_of_the_atoms'_spins": 0.95, "shells_with_the_same_sign_of_a": "2 of 2", "same_strongest_shell": true, "mean_change_in_the_largest_principal_value_percent": 27}, "PBEsol": {"overlap_of_the_atoms'_spins": 0.91, "shells_with_the_same_sign_of_a": "2 of 2", "same_strongest_shell": true, "mean_change_in_the_largest_principal_value_percent": 11}}, "host_crystal": {"space_group": "Fm-3m", "primitive_cell_Å": ["2.1019 -2.1019 0.0000", "-2.1019 0.0000 -2.1019", "2.1019 2.1019 0.0000"], "supercell_matrix": [[1, 4, 5], [-1, -2, 3], [3, -2, -1]], "nearest_image_Å": 12.6}, "run_times": ["a rough start in PBEsol or PBEsol+U, an HSE06 relaxation, and the couplings in HSE06 and then in the three other methods, in VASP (160 atoms): 4,599 s on 16 vCPUs (Intel Xeon)."]}